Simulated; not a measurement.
{"formula": "Hf3O3N2", "space_group": "Cmcm", "property": "point defect", "of": {"defect": "Hf vacancy", "site": ["Hf", "4c", 0, 0.1918, 0.25]}, "method": {"name": "r²SCAN supercell at one k-point, searched from several starting structures in PBEsol, corrected for its size, and set against HSE06's band edges", "program": "VASP 6.6.1, with our DFT code for the band edges and the permittivity, and pydefect 0.10.1 for the correction"}, "notes": ["At a charge of −2 or above, the vacancy's holes can bond the anions around it in many ways. So further starting structures brought those anions together, or moved one towards the empty site. The most promising new structures, if any, were also relaxed in r²SCAN, and count where it finds them clearly lower. A still lower one isn't ruled out.", "The remaining notes are on the crystal's structure and ground state.", "The gap in r²SCAN is typically 20 to 30% too narrow, by our tests."], "caution": "Some of these results are doubtful; see the notes after them.", "structure": {"cell": {"a": 4.031, "b": 10.51, "c": 10.535}, "sites": [["Hf", "4c", 0, 0.1918, 0.25], ["Hf", "8f", 0, 0.1438, 0.5571], ["O", "4c", 0, 0.7519, 0.25], ["O", "8f", 0, 0.0436, 0.116], ["N", "8f", 0, 0.3008, 0.0789]], "relaxed_in": "r²SCAN", "starting_structure": "a calculated one from the Materials Project"}, "values": {"host_band_gap_eV": 4.58, "stable_charges": [2, 1, 0, -4], "transition_levels": [{"charges": "+2/+1", "above_valence_band_eV": 1.5, "below_conduction_band_eV": 3.07}, {"charges": "+1/0", "above_valence_band_eV": 1.87, "below_conduction_band_eV": 2.71}, {"charges": "0/-4", "above_valence_band_eV": 2.17, "below_conduction_band_eV": 2.41}], "formation_energy_with_fermi_level_at_valence_band_top_eV": {"+2": 3.8, "+1": 5.3, "0": 7.17, "-1": 9.66, "-3": 14.12, "-4": 15.83}, "formation_energy_with_fermi_level_in_mid_gap_eV": 6.68, "growth_for_these_energies": {"favours_the_defect": "most", "chemical_potentials_from_elements_at_0_K_eV": {"Hf": -3.06}, "in_equilibrium_with": ["the phases into which the crystal would decompose, in its place", "N₂ gas at 1000 K and 1 bar", "solid HfO₂ from the Materials Project", "solid Hf₂ON₂ from the Materials Project"]}, "opposite_growth": {"chemical_potentials_from_elements_at_0_K_eV": {"Hf": -2.05}, "in_equilibrium_with": ["the phases into which the crystal would decompose, in its place", "solid HfO₂ from the Materials Project", "solid Hf₂ON₂ from the Materials Project", "solid HfN from OQMD"], "adds_to_formation_energy_eV": 1.01}, "unpaired_electrons": {"+2": 0, "+1": 1, "0": 0, "-4": 0}, "capture_of_a_carrier": {"charge_before": -1, "captures": "hole", "zero_phonon_line_eV": 2.5, "relaxation_energy_eV": 1.0, "mean_phonon_energy_meV": 95, "huang_rhys_factor": 10.5, "classical_barrier_to_nonradiative_capture_eV": 0.56, "emission_peak_if_radiative_eV": 1.5, "emission_width_at_300_K_eV": 0.74}}, "ground_state": {"method": "r²SCAN", "program": "our DFT code", "energy_above_hull_meV_per_atom": 25, "magnetic_order": "none"}, "notes_on_the_results": {"notes": ["Charges from +2 to −4 were calculated, in a supercell of 80 atoms whose images lie 10.5 Å apart. There, at one mean-value k-point, away from Γ, VASP relaxed 58 defect structures with PBEsol, and then, with r²SCAN, the best at each charge that the defect held. A relaxation stops, often at its first step in the second functional, once it is predicted to gain under 4 meV more in the first or 8 meV in the second, and that gain is counted. One that runs out of steps may have up to 50 meV left. The size correction (after Kumagai and Oba) uses a static permittivity of 12 to 22 by axis. Of two sites it is on the one that is lowest at a charge of −4, by 0.37 eV in PBEsol. Its other charges were started only there, and on another site its levels may differ.", "Aligned by the mean electrostatic potential, HSE06's valence-band top lies 0.48 eV below r²SCAN's, and its conduction-band bottom 0.32 eV above r²SCAN's, whose gap is 3.77 eV with the supercell's settings. These values leave out spin–orbit coupling, which hardly changes the ground state's gap. Unless it is said below, a deep level stays put while those edges move, so its depth changes by that edge's shift.", "The level (0/−4) takes more than one electron at once (negative U), and there the charge −1 lies 0.33 eV higher, −2 lies 1.05 eV higher and −3 lies 0.45 eV higher.", "At a charge of −4, its 4 nearest O (at first 2.11 Å away) move about 0.2 Å outwards, and its 2 nearest N (at first 2.14 Å away) move about 0.25 Å outwards. At a charge of 0, one N atom nearby moves 3.1 Å, into the empty site, and then has 1 N at 1.24 Å. At a charge of +1, with one unpaired electron and 70% of the atoms' spin on two N, one N atom nearby moves 2.9 Å, into the empty site, and then has 1 N at 1.19 Å. At a charge of +2, one N atom nearby moves 2.8 Å, and then has 1 N at 1.12 Å.", "These energies put the crystal 7 meV per atom above its competing phases of other formulas, which is within the functional's error, so it is taken as level with them, which narrows the chemical potentials' range or fixes them.", "At a charge of −1 the defect can capture a hole from the valence-band top, which frees 2.50 eV. The atoms then move, by 2.3 amu^½ Å in mass-weighted distance, and give 1.00 eV to phonons, so the emission peaks at 1.50 eV. Of that relaxation, 0.24 eV is the correction for the cell's size, mostly for the ions' polarisation beyond it. The motion and its forces are only those within the cell. By the forces that set off that motion, the phonons' mean energy is 95 meV, and so the Huang–Rhys factor is 11. That makes the band 0.73 eV wide at half its height in the cold, and 0.74 eV at 300 K. The two states' parabolas cross 0.56 eV up, which is the classical barrier to capture without light. Any error in HSE06's gap passes into these energies. This capture is at the level (0/−1), 2.50 eV above the valence-band top and 2.08 eV below the conduction-band bottom. That isn't among the levels above, since the state at a charge of −1 misses being stable by 0.33 eV where it comes nearest. In that state, with one unpaired electron and 79% of the atoms' spin on two N, one N atom nearby moves 3.2 Å, into the empty site, and then has 1 N at 1.33 Å. Stiff modes rule the phonons' mean energy, so the Huang–Rhys factor is a lower bound. In our tests in GaN, this method's emission peaks were 0.15 to 0.9 eV too low.", "With the Fermi level at the valence-band top, the formation energy is 12.55 eV at a charge of −2. By these runs that charge is never stable.", "N₂ and O₂ are taken as no richer than at 1000 K and 1 bar, and all else is at 0 K. With the Fermi level less than 0.62 eV below the conduction-band bottom its energy is below zero, so it would form until it had pushed the Fermi level back.", "The size correction reaches 2.4 eV, so the energy at a charge of −3 and −4 is less sure. Only the nearest neighbours are listed, so longer bonds may be left out. HSE06 often makes so wide a gap too narrow, by a few tenths of an eV or, in the widest, by over 2 eV, so levels may lie further from one edge or both than is given, and one just inside the true gap may be missed. The edges' error also passes into the formation energies of charged states, and of those with a shallow or localised carrier.", "The remaining notes are on the crystal's structure and ground state.", "The crystal lies 25 meV per atom above another structure of this formula, one from our own calculations in space group Cmc2_1."], "on_the_method": {"known_error": "This sort of defect wasn't checked systematically, but donors' levels deeper than 0.1 eV were 0.4 eV from measured ones on average, and anion vacancies' 0.6 eV; formation energies were 0.5 eV off for Schottky and Frenkel pairs, nearly all in halides, and a like calculation of neutral oxygen vacancies was 0.8 eV off."}}, "run_times": {"this_property": ["Our DFT code, r²SCAN single point (16 atoms, 48 k-points): 7 s on 4 vCPUs (Intel Xeon).", "Our DFT code, HSE06 single point with band energies (16 atoms, 24 k-points, bands at 3 k-points): 56 s on 16 vCPUs (Intel Xeon).", "Our DFT code, r²SCAN single point with band energies (16 atoms, 96 k-points, bands at 4 k-points): 12 s on 4 vCPUs (Intel Xeon 6975P-C).", "Our DFT code, r²SCAN DFPT Γ-point phonons, permittivity and Born charges with their ground state (16 atoms, 48 k-points, further k-points of its own for the field's response): 60 s on 16 vCPUs (AMD EPYC).", "pydefect, finite-size charge corrections, 51 runs: 1 to 3 s each on 4 vCPUs, summing to 1.9 min.", "Its runs, timed or not, include those on the perfect crystal, and any on an element, but not those behind its hull of competing phases."]}}